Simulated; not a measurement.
{"formula": "TiCo", "space_group": "Pm-3m", "property": "the elastic constants, and the bulk, shear and Young's moduli", "method": {"name": "small strains, starting from the crystal as relaxed in LDA", "program": "our DFT code", "run_in": "LDA", "as_run": ["Our DFT code strained the relaxed crystal, in LDA."], "in_general": "The cell is strained slightly along each independent direction, its atoms are relaxed, and the elastic constants are read from the stresses, in the ground state's own method and magnetic order. The moduli are Hill's means for a dense polycrystal at 0 K. They say how a perfect crystal gives at first, and nothing of when it yields or breaks. Our DFT code, VASP or ABINIT gives the forces and stresses, and our own scripts fit the constants to them. Outside our DFT code they also relax the atoms, and they correct VASP's stress for its cutoff."}, "notes": ["Our DFT code strained the relaxed crystal, in LDA."], "caution": "Some of these results are doubtful; see the notes after them.", "values": {"bulk_modulus_in_GPa": 212, "shear_modulus_in_GPa": 37, "Young's_modulus_in_GPa": 106}, "structure": {"cell": {"a": 2.901}, "sites": [["Ti", "1a", 0, 0, 0], ["Co", "1b", 0.5, 0.5, 0.5]], "relaxed_in": "LDA", "starting_structure": "a calculated one from the Materials Project"}, "notes_on_the_results": {"notes": ["Elastic constants in GPa (atoms relaxed under strains of about 2%): C₁₁ = 237, C₁₂ = 200, C₄₄ = 59.2.", "A polycrystal, by Hill's mean: bulk modulus 212 GPa, shear modulus 37.4 GPa, Young's modulus 106 GPa, Poisson's ratio 0.42. The crystal is so anisotropic that the mean is only a rough guide, since Reuss's and Voigt's bounds put the shear modulus between 31.7 and 43.0 GPa."]}, "run_times": {"this_calculation": ["Our DFT code, LDA relaxation in a fixed cell for the elastic constants, 2 runs (2 atoms, 28×28×28 k-mesh, 1 step): 9 to 11 s each on 16 vCPUs (Intel Xeon)."]}}